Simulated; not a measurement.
{"series": "V adatoms on metals' bcc (100) faces", "what_changes": "the substrate's metal", "about": "These values are gathered from the members' own records, and the series may have further members that aren't given here. A pair of members is compared in the methods that have both. The methods disagree on it if two put it in opposite orders, each by more than any stated margin, and it's otherwise too close to tell if one is within that margin. Signs are counted likewise. A percentage is null where the mean size is within the margin. Agreement between methods doesn't show that they're right.", "quantities": [{"quantity": "barrier for hopping, in the easiest direction, in eV", "methods_and_checks": ["Plane-wave PAW in the DFT code. Sites and paths were searched on a learned potential that was corrected to each member's first method, and were converged in every semilocal one, while any hybrid's values are single points. A barrier for hopping is the highest saddle on the lowest route that was found from the adatom's lowest site to a copy of it, less that site's energy. On flat faces, mostly of metals, r²SCAN+rVV10's barriers have a median error of 26% against 87 measurements, which misses our mark of 20%."], "members": [{"member": "Fe(100)", "note": "Its own record lists a doubt.", "RPBE": 0.382, "r²SCAN+rVV10": 0.495}, {"member": "Nb(100)", "note": "Its own record lists a doubt.", "r²SCAN+rVV10": 0.776, "PBEsol": 0.847, "RPBE": 0.809}, {"member": "Mo(100)", "note": "Its own record lists a doubt.", "PBEsol": 0.899, "r²SCAN+rVV10": 0.86, "RPBE": 0.936}, {"member": "Ta(100)", "note": "Its own record lists a doubt.", "r²SCAN+rVV10": 0.829, "PBEsol": 0.725, "RPBE": 0.782}, {"member": "W(100)", "note": "Its own record lists a doubt.", "r²SCAN+rVV10": 1.186, "PBEsol": 1.342, "RPBE": 1.311}], "agreement": {"margin": 0.02, "r²SCAN+rVV10 against RPBE": {"on_each_member's_sign": {"agree": 5, "disagree": 0}, "on_each_pair's_order": {"agree": 9, "disagree": 1}, "mean_difference": -0.0148, "mean_absolute_difference_as_percent_of_the_mean_size": 9.3, "mean_absolute_difference_in_changes_between_members_as_percent_of_their_mean_size": 29.8}, "PBEsol against RPBE": {"on_each_member's_sign": {"agree": 4, "disagree": 0}, "on_each_pair's_order": {"agree": 6, "disagree": 0}, "mean_difference": -0.00625, "mean_absolute_difference_as_percent_of_the_mean_size": 4.2, "mean_absolute_difference_in_changes_between_members_as_percent_of_their_mean_size": 20.6}}}, {"quantity": "barrier for exchange with a surface atom, in eV", "methods_and_checks": ["Plane-wave PAW in the DFT code. Sites and paths were searched on a learned potential that was corrected to each member's first method, and were converged in every semilocal one, while any hybrid's values are single points. In an exchange the adatom takes a surface atom's place, and that atom becomes the adatom. On flat faces, mostly of metals, r²SCAN+rVV10's barriers have a median error of 26% against 87 measurements, which misses our mark of 20%."], "members": [{"member": "Fe(100)", "note": "Its own record lists a doubt.", "RPBE": 0.758, "r²SCAN+rVV10": 0.964}, {"member": "W(100)", "note": "Its own record lists a doubt.", "r²SCAN+rVV10": 2.159, "PBEsol": 2.035, "RPBE": 2.096}], "agreement": {"margin": 0.02, "r²SCAN+rVV10 against RPBE": {"on_each_member's_sign": {"agree": 2, "disagree": 0}, "on_each_pair's_order": {"agree": 1, "disagree": 0}, "mean_difference": 0.134, "mean_absolute_difference_as_percent_of_the_mean_size": 9.4, "mean_absolute_difference_in_changes_between_members_as_percent_of_their_mean_size": 10.7}}}, {"quantity": "adsorption energy, in eV", "methods_and_checks": ["Plane-wave PAW in the DFT code. Sites and paths were searched on a learned potential that was corrected to each member's first method, and were converged in every semilocal one, while any hybrid's values are single points. An adsorption energy is from the clean slab and the free atom, and is negative where the atom binds. Against 26 measured adsorption energies of metal atoms, nearly all on metals, r²SCAN+rVV10's median error is 26% (0.53 eV; always guessing the measured median gives 15%), and it binds too strongly in 21. That misses our mark of 10%."], "members": [{"member": "Fe(100)", "note": "Its own record lists a doubt.", "RPBE": -4.387, "r²SCAN+rVV10": -4.247}, {"member": "Nb(100)", "note": "Its own record lists a doubt.", "r²SCAN+rVV10": -4.476, "PBEsol": -5.61, "RPBE": -4.447}, {"member": "Mo(100)", "note": "Its own record lists a doubt.", "PBEsol": -6.103, "r²SCAN+rVV10": -4.818, "RPBE": -4.9}, {"member": "Ta(100)", "note": "Its own record lists a doubt.", "r²SCAN+rVV10": -4.405, "PBEsol": -5.3, "RPBE": -4.264}, {"member": "W(100)", "note": "Its own record lists a doubt.", "r²SCAN+rVV10": -5.07, "PBEsol": -6.197, "RPBE": -5.009}], "agreement": {"margin": 0.02, "all methods": {"on_each_member's_sign": {"agree": 5, "disagree": 0}, "on_each_pair's_order": {"agree": 9, "disagree": 1}}, "r²SCAN+rVV10 against RPBE": {"on_each_member's_sign": {"agree": 5, "disagree": 0}, "on_each_pair's_order": {"agree": 9, "disagree": 1}, "mean_difference": -0.0018, "mean_absolute_difference_as_percent_of_the_mean_size": 2.0, "mean_absolute_difference_in_changes_between_members_as_percent_of_their_mean_size": 35.2}, "PBEsol against RPBE": {"on_each_member's_sign": {"agree": 4, "disagree": 0}, "on_each_pair's_order": {"agree": 6, "disagree": 0}, "mean_difference": -1.15, "mean_absolute_difference_as_percent_of_the_mean_size": 24.7, "mean_absolute_difference_in_changes_between_members_as_percent_of_their_mean_size": 19.6}}}]}